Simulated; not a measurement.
{"formula": "C15H11ClO4", "space_group": "P2_1", "property": "effective masses", "method": {"name": "r²SCAN+rVV10 without spin–orbit coupling or phonons, as the bare bands' conductivity masses, averaged over each edge's carriers at 300 K", "program": "The DFT code and BoltzTraP2 26.3.1"}, "notes": ["A carrier's mass is the harmonic mean over directions.", "The distance to the next band is the least at one k-point, among the states within 0.1 eV of the edge.", "Values are capped at 50 mₑ. A heavier mass is only rough, and the interpolation's noise can make it far too light.", "Coordinates of k are in the reciprocal axes of the conventional cell.", "The remaining notes are on the crystal's structure and ground state.", "In a crystal of molecules, the gap in r²SCAN+rVV10 was typically 35 to 45% narrower than by G₀W₀ in our tests."], "structure": {"cell": {"a": 5.386, "b": 8.043, "c": 14.324, "beta": 95.93}, "sites": [["C", "2a", -0.0033, 0, 0.1333], ["C", "2a", 0.0476, 0.9633, 0.8395], ["C", "2a", 0.0419, 0.2986, 0.1369], ["C", "2a", 0.083, 0.6543, 0.8397], ["C", "2a", 0.0919, 0.4621, 0.6003], ["C", "2a", 0.1567, 0.6195, 0.5724], ["C", "2a", 0.1728, 0.2021, 0.6906], ["C", "2a", 0.2072, 0.9875, 0.0842], ["C", "2a", 0.2494, 0.285, 0.0861], ["C", "2a", 0.256, 0.3674, 0.6608], ["C", "2a", 0.3323, 0.1311, 0.0602], ["C", "2a", 0.3455, 0.1117, 0.7648], ["C", "2a", 0.3898, 0.6824, 0.6058], ["C", "2a", 0.4441, 0.0917, 0.3332], ["C", "2a", 0.4891, 0.4336, 0.6935], ["H", "2a", 0.0891, 0.9109, 0.424], ["H", "2a", 0.03, 0.692, 0.525], ["H", "2a", 0.1009, 0.3878, 0.8502], ["H", "2a", 0.2448, 0.6638, 0.8012], ["H", "2a", 0.1942, 0.7492, 0.0799], ["H", "2a", 0.265, 0.1442, 0.3076], ["H", "2a", 0.3455, 0.3961, 0.0668], ["H", "2a", 0.3834, 0.1899, 0.8272], ["H", "2a", 0.3779, 0.8626, 0.2606], ["H", "2a", 0.4942, 0.1203, 0.0218], ["H", "2a", 0.5229, 0.0831, 0.7377], ["O", "2a", 0.0254, 0.6411, 0.3405], ["O", "2a", 0.0374, 0.5955, 0.1359], ["O", "2a", 0.2444, 0.9566, 0.7891], ["O", "2a", 0.2976, 0.8398, 0.0594], ["Cl", "2a", 0.4811, 0.8767, 0.57]], "relaxed_in": "r²SCAN+rVV10", "starting_structure": "a measured one from the Crystallography Open Database"}, "values": {"electron_mass_mₑ": 6.9, "electron_masses_by_direction_mₑ": {"along a": 3.0, "along b": 10, "normal to the ab plane": "over 50"}, "electron_density_of_states_mass_mₑ": 7.4, "effective_density_of_conduction_states_at_300_K_per_cm3": 5e+20, "conduction_bottom_at": "zone-boundary point k = (0.5, 0, 0)", "distance_to_the_next_conduction_band_eV": 0.0, "hole_mass_mₑ": 7.5, "hole_masses_by_direction_mₑ": {"along b": 2.6, "along a": "over 50", "normal to the ab plane": "over 50"}, "hole_density_of_states_mass_mₑ": 9.6, "effective_density_of_valence_states_at_300_K_per_cm3": 7.5e+20, "valence_top_at": "zone-boundary point k = (0.5, 0, 0)", "distance_to_the_next_valence_band_eV": 0.09}, "ground_state": {"method": "r²SCAN+rVV10", "program": "dft", "energy_above_hull_meV_per_atom": 235, "magnetic_order": "none"}, "notes_on_the_results": {"notes": ["Electrons, whose edge lies at the zone-boundary point k = (0.5, 0, 0): 2.96 mₑ along a, 10.5 along b and 280 normal to the ab plane, with a harmonic mean of 6.87. Their density-of-states mass, with all bands and valleys, is 7.38 mₑ. At the edge's own wavevector, the next band lies 0.03 eV higher. Among the states within 0.1 eV of the edge, that vertical distance falls to zero.", "Holes, whose edge lies at the zone-boundary point k = (0.5, 0, 0): 2.61 mₑ along b, 59 along a and 9500 normal to the ab plane, with a harmonic mean of 7.51. Their density-of-states mass, with all bands and valleys, is 9.62 mₑ. At the edge's own wavevector, the next band lies 0.30 eV lower. Among the states within 0.1 eV of the edge, that vertical distance falls to about 0.09 eV.", "The remaining notes are on the crystal's structure and ground state.", "Its volume ends 7% smaller than in the measured structure from which it began. The calculation leaves out thermal and zero-point expansion."], "on_the_method": {"known_error": "We have no test on crystals of molecules or on bands as narrow as its electrons' and holes', whose masses depend strongly on the functional, and whose real carriers often hop as small polarons."}}, "run_times": {"this_property": ["r²SCAN+rVV10 single point with band energies, 6 runs (62 atoms, 20 k-points): from 8 s (bands at 2 k-points) to 1.9 min (bands at 320 k-points) on 16 vCPUs, summing to 5.9 min.", "BoltzTraP2, band interpolation and Boltzmann transport (62 atoms, 4 bands, 515 irreducible k-points): 4 s on 4 vCPUs (AMD EPYC).", "Together these used 95 vCPU-minutes."]}}